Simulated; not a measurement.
{"formula": "SrRh2GeAs", "space_group": "I4mm", "property": "relaxed structure and formation energy", "method": {"name": "r²SCAN", "program": "dft", "known_error": "On compounds other than oxides and halides in our tests, it missed measured formation enthalpies by 0.06 eV per atom and volumes by 1.6% on average. Its competing phases and elements may have used any of our builds. Put on one zero, their energies agreed within 0.13 meV per atom in nine of ten, but about one magnetic run in fifty ended in another state."}, "notes": ["A learned potential took the relaxation's first steps, and DFT finished it. No distortion of lower symmetry was looked for, except any that an order of spins or orbitals brings, so the crystal may be unstable against one.", "In our tests the cohesive energies of 22 transition metals missed by 0.4 eV per atom on average, and a compound carries its elements' errors in proportion.", "The states at the Fermi level are averaged over about 0.1 eV.", "Our list of phases has no other structure of this formula, so none was compared."], "structure": {"cell": {"a": 4.159, "c": 11.083}, "sites": [["Sr", "2a", 0, 0, 0], ["Rh", "4b", 0, 0.5, 0.2478], ["Ge", "2a", 0, 0, 0.3634], ["As", "2a", 0, 0, 0.628]], "relaxed_in": "r²SCAN", "before_relaxation": {"source": "a calculated one from the Open Quantum Materials Database", "space_group": "I4mm", "cell": {"a": 4.203, "c": 11.079}, "sites": [["Sr", "2a", 0, 0, 0], ["Rh", "4b", 0, 0.5, 0.2467], ["Ge", "2a", 0, 0, 0.3644], ["As", "2a", 0, 0, 0.6259]]}}, "values": {"formation_energy_eV_per_atom": -0.87, "energy_above_hull_meV_per_atom": 4, "cohesive_energy_eV_per_atom": 4.75, "band_gap_eV": 0.0, "states_at_fermi_level_per_eV_per_atom": 0.52, "unenhanced_sommerfeld_coefficient_mJ_per_K2_per_mol_of_atoms": 1.22, "density_g_per_cm3": 7.64, "volume_Å3_per_atom": 19.17, "magnetic_order": "none", "dimensions_of_bonding": 3, "is_polar": true, "nearest_neighbours_Å": {"Rh–Ge": 2.44, "Rh–As": 2.47, "Sr–As": 3.27}, "neighbours": {"Sr": "4 As at 3.27 Å and 4 Ge at 3.31 Å", "Rh": "2 Ge at 2.44 Å, 2 As at 2.47 Å and 4 Rh at 2.94 Å", "Ge": "4 Rh at 2.44 Å, 1 As at 2.93 Å and 4 Sr at 3.31 Å", "As": "4 Rh at 2.47 Å, 1 Ge at 2.93 Å and 4 Sr at 3.27 Å"}, "shortest_distances_of_other_pairs_Å": {"Sr–Rh": 3.44}, "lowest_mixture_of_other_formulas": [{"formula": "SrRh2As2", "space_group": "P2_1/c", "share_of_atoms": 0.5, "formation_energy_eV_per_atom": -0.898, "structure_is_from": "our own calculations"}, {"formula": "SrRh2Ge2", "space_group": "I4/mmm", "share_of_atoms": 0.5, "formation_energy_eV_per_atom": -0.85, "structure_is_from": "the Materials Project"}], "energy_above_that_mixture_meV_per_atom": 4}, "notes_on_the_results": {"notes": ["The hull is built from a list of measured and predicted phases of these elements, in the same method. Most of those were relaxed by a learned potential and then loosely by DFT, which in a few left the potential's cell as it was. Where a further search of such a phase's structure and magnetic order ended lower and lowers the hull, that result counts.", "Through its 4 As, Sr shares edges with 4 Sr, and corners with 4 Sr (Sr–As–Sr 128°). That count leaves out Rh and Ge.", "The formation energy is relative to fcc Sr (ferromagnetic in r²SCAN, unlike the real metal; the moments lower that metal by about 8 meV per Sr atom), fcc Rh, diamond Ge and black As (not its usual form).", "The relaxed crystal is itself among the listed phases, one from OQMD.", "No lower state came from starting with parallel or opposed spins."]}, "run_times": {"relaxation_and_ground_state": ["The learned potential PET-MAD, first guess at the structure, which DFT may not use (5 atoms): 21 s on 4 vCPUs (Intel Xeon).", "r²SCAN single point, 12 runs: from 7 s (5 atoms, 100 k-points, spin-polarised) to 22 s (10 atoms, 200 k-points, spin-polarised, light settings) on 4 vCPUs (AMD EPYC), summing to 2.6 min.", "r²SCAN relaxation (5 atoms, 400 k-points, 6 steps): 17 s on 4 vCPUs (AMD EPYC).", "r²SCAN single point with band energies (5 atoms, 512 k-points, bands at 187 k-points): 22 s on 4 vCPUs (AMD EPYC).", "Together these used 14 vCPU-minutes."]}}